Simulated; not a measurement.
{"formula": "MoSi", "space_group": "P2_13", "property": "relaxed structure and formation energy", "method": {"name": "r²SCAN", "program": "dft", "known_error": "On alloys and other crystals with few anions or none in our tests, it missed measured formation enthalpies by 0.05 eV per atom and volumes by 1.5% on average. Its competing phases and elements may have used any of our builds. Put on one zero, their energies agreed within 0.13 meV per atom in nine of ten, but about one magnetic run in fifty ended in another state."}, "notes": ["A learned potential took the relaxation's first steps, and DFT finished it. No distortion of lower symmetry was looked for, except any that an order of spins or orbitals brings, so the crystal may be unstable against one.", "The hull is built from a list of measured and predicted phases of these elements, in the same method. Most of those were relaxed by a learned potential and then loosely by DFT, which in a few left the potential's cell as it was.", "In our tests the cohesive energies of 22 transition metals missed by 0.4 eV per atom on average, and a compound carries its elements' errors in proportion.", "The states at the Fermi level are averaged over about 0.1 eV.", "The formation energy is relative to bcc Mo and diamond Si."], "structure": {"cell": {"a": 4.858}, "sites": [["Mo", "4a", 0.3633, 0.3633, 0.3633], ["Si", "4a", 0.6519, 0.6519, 0.6519]], "relaxed_in": "r²SCAN", "before_relaxation": {"source": "a calculated one from the Alexandria database", "space_group": "P2_13", "cell": {"a": 4.879}, "sites": [["Mo", "4a", 0.3629, 0.3629, 0.3629], ["Si", "4a", 0.6521, 0.6521, 0.6521]]}}, "values": {"formation_energy_eV_per_atom": -0.323, "energy_above_hull_meV_per_atom": 107, "cohesive_energy_eV_per_atom": 5.47, "band_gap_eV": 0.0, "states_at_fermi_level_per_eV_per_atom": 0.61, "unenhanced_sommerfeld_coefficient_mJ_per_K2_per_mol_of_atoms": 1.45, "density_g_per_cm3": 7.19, "volume_Å3_per_atom": 14.33, "magnetic_order": "none", "dimensions_of_bonding": 3, "is_polar": false, "nearest_neighbours_Å": {"Mo–Si": 2.43}, "neighbours": {"Mo": "7 Si (1 at 2.43, 3 at 2.57 and 3 at 2.71 Å) and 6 Mo at 2.98 Å", "Si": "7 Mo (1 at 2.43, 3 at 2.57 and 3 at 2.71 Å)"}, "shortest_distances_of_other_pairs_Å": {"Si–Si": 3.0}, "lowest_mixture_of_other_formulas": [{"formula": "Mo5Si3", "space_group": "I4/mcm", "share_of_atoms": 0.571, "formation_energy_eV_per_atom": -0.399, "structure_is_from": "the Materials Project"}, {"formula": "MoSi2", "space_group": "I4/mmm", "share_of_atoms": 0.429, "formation_energy_eV_per_atom": -0.471, "structure_is_from": "the Materials Project"}], "energy_above_that_mixture_meV_per_atom": 107}, "notes_on_the_results": {"notes": ["Another structure of this formula, one from Alexandria in space group P4/nmm, lies 50 meV per atom below the crystal. That structure has a formation energy of −0.373 eV per atom and 13.9 Å³ per atom, and is listed with 4 atoms in its primitive cell. On its own mesh of k-points, that structure's gap is zero in r²SCAN.", "No lower state came from starting with parallel or opposed spins."]}, "run_times": {"relaxation_and_ground_state": ["The learned potential PET-MAD, first guess at the structure, which DFT may not use (8 atoms): 16 s on 4 vCPUs (AMD EPYC).", "r²SCAN single point, 8 runs (8 atoms): from 5 s (250 k-points, light settings) to 51 s (250 k-points, spin-polarised, light settings) on 4 vCPUs (Intel Xeon), summing to 2.2 min.", "r²SCAN single point, 4 runs (16 atoms, spin-polarised, light settings): from 8 s (5×5×5 k-mesh) to 21 s (216 k-points) on 16 vCPUs, summing to 57 s.", "r²SCAN relaxation (8 atoms, 432 k-points, 5 steps): 17 s on 4 vCPUs (Intel Xeon).", "r²SCAN single point with band energies (8 atoms, 432 k-points, bands at 121 k-points): 23 s on 4 vCPUs (Intel Xeon).", "Together these used 28 vCPU-minutes."]}}